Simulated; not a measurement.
{"material": "amorphous Si₀.₆Hf₀.₄O₂ on monolayer WS₂", "family": "amorphous insulators on monolayer channels", "design": {"channel": "WS2", "host": "Si", "guest": "Hf", "share": 0.4, "nitrogen": 0}, "what": "one periodic stack of amorphous Si₀.₆Hf₀.₄O₂ and monolayer WS₂, with two interfaces", "formula": "Hf16W12H8O84S24Si24", "method": "A stack is periodic, with one perfect trigonal prismatic sheet of 12 formula units between the two faces of a film of the insulator. The film was melted and quenched alone by the learned potential PET-MAD, with every mass set to 25 u, and four hydrogens on each face, which extra anions balance (two H₂O in an oxide). Restraints kept it within 21 Å, the anions apart, and each hydrogen on an anion near its face. That potential, with D3's dispersion, laid the sheet on the film and set the stack's height. Then r²SCAN+rVV10 relaxed its atoms for up to about eight steps at Γ, and r²SCAN at one other k-point lined up the sheet and the film's middle by the potentials at their atoms. The insulator's edges are medians over 6 cells of the glass alone, which PET-MAD quenched and r²SCAN relaxed. They are from PBE0 with 1/ε∞ of exact exchange, in one snapshot of PET-MAD's zero-point and 300 K vibrations. The sheet is cut from the 2H crystal, as r²SCAN+rVV10 relaxes that. Its edges are the free sheet's in HSE06, each moved as spin–orbit coupling moves r²SCAN's. The code is our DFT code, but for the crystal, the spin–orbit shifts and the glass's ε∞, which are VASP's.", "check_against_measurements": {"summary": "This method failed its check, against 20 barriers for holes by photoemission on MoS₂ and WS₂ of one or more layers. A change of insulator was 1.31 eV off (root mean square), where 0.5 was allowed and predicting no change gives 1.28. The values were 1.0 eV off, and the worst, one each of TiO₂ and ZnO, 2.5 eV. Three changes of channel on silica were 0.95 eV off, against 0.57. Six conduction edges by internal photoemission were from 0.4 eV too low to 1.4 eV too high. These figures are from before hydrogen was tethered to the anions in the melt. The channel's gap, which the barrier for electrons subtracts, is unchecked, as are the density, the permittivity and the bonds.", "properties": {}}, "caveats": ["The barriers rest on the dipoles of the film's faces, which the potential and the assumed amount of hydrogen set, and the standard errors leave that out. The potential feels no long-range field, and nothing keeps a film unpolarised. So a stack's barriers are for the film's middle, between faces whose own can differ by 2 eV. An insulator that is grown on a sheet may meet it quite differently, and its screening of the sheet's gap isn't included.", "A stack has a gap if r²SCAN gives it over 0.3 eV at its one k-point. The others are averaged in, and the mean is unsound if they are the majority.", "By our own rule, a cell is partly crystallised if its cations' strongest Bragg peak is over half a perfect crystal's. Glassy ones have 0.15 to 0.4 of it, and some lie between.", "The hybrid's gaps of these glasses can miss those of real films by about 2 eV either way. Silica's is 9.9 eV against a measured 8.9 (Afanas'ev and Stesmans, 2000).", "The quick quench leaves defects in some films, such as molecules of water, or silicon with under four anions."], "against_photoemission": "This very pair wasn't compared. In the check's SiO₂ on monolayer WS₂, the barrier for holes is 0.97 eV above one group's measured value. In the check's SiO₂ on multilayer WS₂, the insulator's conduction edge over the channel's valence edge is 0.59 eV above one group's measured value, and the barrier for holes is 0.85 eV above one group's measured value. This design may miss by another amount.", "this_stack": {"electron_barrier_ev": 2.386, "hole_barrier_ev": 3.504, "r2scan_gap_at_one_k_point_ev": 2.443}, "mean_of_all_stacks": {"electron_barrier_ev": 1.982, "hole_barrier_ev": 3.908, "percent_with_a_gap": 100.0}, "partly_crystallised": false, "strongest_bragg_peak_of_the_cations": 0.225, "closest_pair_across_without_hydrogen": {"atoms": "S–Si", "angstrom": 2.43}, "hydrogens_on_no_anion": 0, "oxygens_with_two_or_more_hydrogens": 2, "silicons_with_under_four_anions": 1, "quench_ps": 14.1, "structure_from_learned_potential": {"lattice_angstrom": [[10.97, 0.0, 0.0], [-5.485, 9.5, 0.0], [0.0, 0.0, 28.076]], "sites_fractional": [["W", 0.1466, 0.6442, 0.0542], ["S", 0.8141, 0.3112, 0.9975], ["S", 0.8125, 0.3112, 0.1086], ["W", 0.3117, 0.9764, 0.0538], ["S", 0.9817, 0.6458, 0.998], ["S", 0.9792, 0.6439, 0.1094], ["W", 0.147, 0.1448, 0.0532], ["S", 0.815, 0.813, 0.9982], ["S", 0.8135, 0.8112, 0.1096], ["W", 0.3139, 0.4784, 0.0532], ["S", 0.9786, 0.1435, 0.9989], ["S", 0.9822, 0.1466, 0.1095], ["W", 0.481, 0.8118, 0.054], ["S", 0.1468, 0.478, 0.9981], ["S", 0.1475, 0.4772, 0.1093], ["W", 0.4797, 0.3113, 0.0518], ["S", 0.1459, 0.9772, 0.9981], ["S", 0.1476, 0.9797, 0.1094], ["W", 0.6478, 0.6453, 0.0533], ["S", 0.3121, 0.3122, 0.9971], ["S", 0.3159, 0.312, 0.1074], ["W", 0.8135, 0.978, 0.0543], ["S", 0.4808, 0.6459, 0.9981], ["S", 0.4806, 0.6443, 0.1091], ["W", 0.6466, 0.1444, 0.0527], ["S", 0.3135, 0.8096, 0.9989], ["S", 0.3142, 0.8121, 0.1099], ["W", 0.8136, 0.4782, 0.053], ["S", 0.4759, 0.14, 0.9971], ["S", 0.48, 0.1461, 0.1081], ["W", 0.9803, 0.8113, 0.054], ["S", 0.6474, 0.479, 0.9969], ["S", 0.6453, 0.4766, 0.1081], ["W", 0.9802, 0.3115, 0.0535], ["S", 0.6475, 0.9775, 0.9981], ["S", 0.6467, 0.9801, 0.1093], ["Si", 0.4882, 0.8262, 0.628], ["Si", 0.4262, 0.5965, 0.5056], ["O", 0.5768, 0.4031, 0.6814], ["Hf", 0.5362, 0.319, 0.5433], ["O", 0.3018, 0.9103, 0.8956], ["O", 0.4231, 0.0912, 0.3303], ["O", 0.1348, 0.8684, 0.4895], ["Si", 0.0968, 0.6654, 0.7331], ["O", 0.5572, 0.4689, 0.5831], ["Si", 0.1973, 0.7553, 0.4857], ["O", 0.0822, 0.2762, 0.6557], ["Hf", 0.9092, 0.4943, 0.5776], ["O", 0.2492, 0.1738, 0.6513], ["Hf", 0.7588, 0.8679, 0.4884], ["O", 0.8403, 0.1449, 0.8681], ["Hf", 0.6379, 0.2838, 0.6587], ["O", 0.5826, 0.9607, 0.5944], ["O", 0.2195, 0.2745, 0.7339], ["O", 0.6789, 0.2571, 0.8083], ["O", 0.3546, 0.451, 0.663], ["O", 0.9216, 0.9927, 0.4301], ["O", 0.9237, 0.5421, 0.3526], ["O", 0.9023, 0.3364, 0.5361], ["Hf", 0.0204, 0.8244, 0.5535], ["Hf", 0.1289, 0.694, 0.3612], ["O", 0.5267, 0.1402, 0.7219], ["O", 0.1871, 0.5806, 0.3226], ["O", 0.2526, 0.6677, 0.8545], ["O", 0.2175, 0.4748, 0.7898], ["O", 0.7801, 0.7106, 0.461], ["O", 0.1962, 0.1305, 0.3817], ["Si", 0.0092, 0.2517, 0.8625], ["O", 0.4597, 0.1625, 0.6116], ["O", 0.4881, 0.5966, 0.8825], ["O", 0.802, 0.2805, 0.3935], ["Si", 0.222, 0.6291, 0.5781], ["O", 0.1938, 0.1813, 0.4696], ["O", 0.4534, 0.9012, 0.2792], ["Si", 0.4948, 0.9971, 0.4784], ["Hf", 0.2275, 0.0266, 0.4361], ["O", 0.607, 0.0096, 0.3583], ["O", 0.896, 0.8922, 0.5382], ["O", 0.5418, 0.7176, 0.6242], ["O", 0.1824, 0.964, 0.5907], ["Si", 0.1249, 0.3103, 0.7689], ["Si", 0.2954, 0.1183, 0.6068], ["O", 0.1057, 0.2678, 0.5428], ["Hf", 0.5557, 0.5528, 0.6439], ["O", 0.4187, 0.0578, 0.4424], ["Si", 0.8053, 0.4327, 0.389], ["O", 0.03, 0.4107, 0.8559], ["O", 0.661, 0.049, 0.7688], ["O", 0.7607, 0.4804, 0.2756], ["O", 0.0854, 0.5041, 0.6045], ["O", 0.5846, 0.7153, 0.5189], ["O", 0.778, 0.3103, 0.7159], ["Si", 0.9666, 0.2453, 0.5136], ["O", 0.8744, 0.1068, 0.3611], ["O", 0.3783, 0.4257, 0.5058], ["O", 0.6896, 0.8228, 0.3886], ["O", 0.2785, 0.4119, 0.2885], ["O", 0.131, 0.6715, 0.5381], ["O", 0.1013, 0.2521, 0.9077], ["O", 0.1337, 0.8764, 0.3907], ["O", 0.9867, 0.2906, 0.7428], ["O", 0.9741, 0.6928, 0.7117], ["Si", 0.2411, 0.2761, 0.518], ["Si", 0.2286, 0.2979, 0.6758], ["O", 0.3097, 0.1637, 0.9076], ["O", 0.3618, 0.852, 0.4998], ["O", 0.8289, 0.0868, 0.5222], ["Hf", 0.6522, 0.0878, 0.8438], ["O", 0.6496, 0.391, 0.3686], ["Si", 0.2711, 0.4993, 0.3336], ["Si", 0.7563, 0.1595, 0.353], ["Si", 0.3631, 0.8305, 0.8623], ["O", 0.5145, 0.8565, 0.8851], ["Si", 0.8463, 0.9418, 0.3774], ["Hf", 0.078, 0.2128, 0.409], ["O", 0.7624, 0.6785, 0.6621], ["O", 0.5667, 0.1252, 0.5179], ["O", 0.3116, 0.2077, 0.5538], ["O", 0.3102, 0.5852, 0.544], ["Si", 0.4533, 0.9607, 0.332], ["Si", 0.3877, 0.081, 0.9051], ["O", 0.0122, 0.2867, 0.46], ["O", 0.072, 0.2113, 0.8163], ["O", 0.6258, 0.4321, 0.4877], ["O", 0.5485, 0.1329, 0.8925], ["Si", 0.3015, 0.294, 0.262], ["O", 0.1466, 0.8163, 0.3049], ["Si", 0.7765, 0.5694, 0.4773], ["O", 0.8711, 0.6089, 0.5271], ["O", 0.182, 0.3834, 0.3748], ["O", 0.842, 0.4777, 0.6493], ["Hf", 0.9713, 0.3589, 0.6783], ["O", 0.2401, 0.8169, 0.7354], ["O", 0.4302, 0.9249, 0.8145], ["Si", 0.1364, 0.5383, 0.8212], ["O", 0.1589, 0.6742, 0.4368], ["Si", 0.8859, 0.6447, 0.6629], ["O", 0.8467, 0.5115, 0.4397], ["O", 0.9755, 0.6999, 0.612], ["O", 0.8017, 0.2251, 0.6317], ["O", 0.5959, 0.9401, 0.457], ["O", 0.2776, 0.3073, 0.2053], ["O", 0.9291, 0.9095, 0.3373], ["O", 0.0624, 0.6032, 0.7879], ["O", 0.1953, 0.1353, 0.28], ["Hf", 0.4425, 0.9345, 0.7392], ["Si", 0.6768, 0.2035, 0.755], ["Hf", 0.5825, 0.2872, 0.3092], ["O", 0.3605, 0.8336, 0.3697], ["O", 0.1065, 0.5543, 0.6992], ["O", 0.3221, 0.7575, 0.6118], ["Hf", 0.1332, 0.9792, 0.3259], ["O", 0.4261, 0.6131, 0.3528], ["Hf", 0.4898, 0.7654, 0.3996], ["O", 0.7277, 0.2225, 0.3049], ["O", 0.496, 0.8745, 0.6831], ["O", 0.4023, 0.6317, 0.452], ["O", 0.6994, 0.3314, 0.5794], ["Hf", 0.7151, 0.1416, 0.5684], ["O", 0.4632, 0.3296, 0.269], ["H", 0.7391, 0.5544, 0.2702], ["H", 0.3599, 0.8367, 0.2676], ["H", 0.1949, 0.3121, 0.1975], ["H", 0.8404, 0.5177, 0.2988], ["H", 0.481, 0.5375, 0.9089], ["H", 0.4106, 0.5375, 0.8618], ["H", 0.1638, 0.2133, 0.9036], ["H", 0.5209, 0.7702, 0.8887]]}, "structure_after_r2scan": {"lattice_angstrom": [[10.97, 0.0, 0.0], [-5.485, 9.5, 0.0], [0.0, 0.0, 28.076]], "sites_fractional": [["W", 0.0621, 0.5494, 0.0529], ["S", 0.7311, 0.2175, 0.9963], ["S", 0.7284, 0.2156, 0.1082], ["W", 0.2273, 0.8815, 0.0516], ["S", 0.8958, 0.5492, 0.9965], ["S", 0.8948, 0.5496, 0.1084], ["W", 0.0626, 0.0497, 0.052], ["S", 0.7288, 0.716, 0.9967], ["S", 0.7295, 0.7165, 0.1084], ["W", 0.2281, 0.3824, 0.0529], ["S", 0.8952, 0.0496, 0.9964], ["S", 0.896, 0.0493, 0.1082], ["W", 0.3957, 0.7171, 0.0524], ["S", 0.0623, 0.3835, 0.997], ["S", 0.0618, 0.3826, 0.1089], ["W", 0.3954, 0.218, 0.0522], ["S", 0.061, 0.8826, 0.9958], ["S", 0.0628, 0.8831, 0.1079], ["W", 0.5626, 0.5494, 0.0527], ["S", 0.2291, 0.2182, 0.997], ["S", 0.2281, 0.2148, 0.1083], ["W", 0.7289, 0.8828, 0.0524], ["S", 0.3952, 0.5491, 0.997], ["S", 0.3959, 0.5506, 0.1084], ["W", 0.564, 0.0496, 0.0517], ["S", 0.2276, 0.7139, 0.9965], ["S", 0.2291, 0.7174, 0.1083], ["W", 0.7285, 0.3827, 0.0524], ["S", 0.3959, 0.0507, 0.9965], ["S", 0.3956, 0.0492, 0.1071], ["W", 0.8958, 0.7164, 0.0523], ["S", 0.5626, 0.3838, 0.9963], ["S", 0.562, 0.3826, 0.1086], ["W", 0.8959, 0.2164, 0.0525], ["S", 0.5627, 0.8821, 0.9961], ["S", 0.5625, 0.8837, 0.1082], ["Si", 0.5042, 0.8557, 0.629], ["Si", 0.454, 0.636, 0.5063], ["O", 0.5944, 0.428, 0.6819], ["Hf", 0.5568, 0.35, 0.5435], ["O", 0.3135, 0.8938, 0.8998], ["O", 0.4769, 0.1319, 0.3288], ["O", 0.1343, 0.8795, 0.4879], ["Si", 0.1098, 0.6751, 0.7345], ["O", 0.5829, 0.5028, 0.5834], ["Si", 0.2145, 0.7832, 0.4855], ["O", 0.0947, 0.2946, 0.6538], ["Hf", 0.9268, 0.5125, 0.5796], ["O", 0.252, 0.1817, 0.6486], ["Hf", 0.7943, 0.894, 0.4893], ["O", 0.846, 0.1672, 0.8661], ["Hf", 0.6508, 0.3058, 0.6595], ["O", 0.5976, 0.982, 0.5919], ["O", 0.2243, 0.2769, 0.7315], ["O", 0.6821, 0.2818, 0.8099], ["O", 0.3687, 0.4595, 0.6612], ["O", 0.9836, 0.0243, 0.4332], ["O", 0.966, 0.564, 0.3549], ["O", 0.9165, 0.3583, 0.5352], ["Hf", 0.0399, 0.8404, 0.5553], ["Hf", 0.1651, 0.73, 0.3594], ["O", 0.5323, 0.1676, 0.7232], ["O", 0.2362, 0.6254, 0.321], ["O", 0.2875, 0.6756, 0.8495], ["O", 0.2273, 0.4764, 0.7857], ["O", 0.8126, 0.7359, 0.463], ["O", 0.211, 0.159, 0.3786], ["Si", 0.0173, 0.2562, 0.8624], ["O", 0.4767, 0.1909, 0.6113], ["O", 0.5667, 0.6645, 0.8923], ["O", 0.8208, 0.3019, 0.3962], ["Si", 0.2417, 0.6583, 0.5785], ["O", 0.2285, 0.2338, 0.4668], ["O", 0.4823, 0.9272, 0.2777], ["Si", 0.4945, 0.0358, 0.4788], ["Hf", 0.2103, 0.0444, 0.4372], ["O", 0.6459, 0.0305, 0.3544], ["O", 0.9256, 0.9206, 0.5405], ["O", 0.5527, 0.742, 0.629], ["O", 0.2113, 0.9864, 0.5857], ["Si", 0.1306, 0.3111, 0.7677], ["Si", 0.3125, 0.1413, 0.6041], ["O", 0.1254, 0.2999, 0.5403], ["Hf", 0.5723, 0.5773, 0.6449], ["O", 0.4055, 0.0917, 0.4481], ["Si", 0.8394, 0.4605, 0.39], ["O", 0.0583, 0.423, 0.8573], ["O", 0.6624, 0.0713, 0.7708], ["O", 0.8143, 0.5069, 0.2718], ["O", 0.1069, 0.5273, 0.6033], ["O", 0.6147, 0.7536, 0.5188], ["O", 0.787, 0.3264, 0.7172], ["Si", 0.983, 0.271, 0.5113], ["O", 0.9141, 0.1425, 0.3674], ["O", 0.4063, 0.4656, 0.508], ["O", 0.7347, 0.8807, 0.4072], ["O", 0.3292, 0.4505, 0.2931], ["O", 0.1489, 0.6968, 0.5379], ["O", 0.0885, 0.2293, 0.9085], ["O", 0.155, 0.9054, 0.3875], ["O", 0.991, 0.2911, 0.742], ["O", 0.9853, 0.7033, 0.7148], ["Si", 0.2665, 0.3154, 0.5175], ["Si", 0.238, 0.3089, 0.674], ["O", 0.2844, 0.1297, 0.9078], ["O", 0.3735, 0.8888, 0.5034], ["O", 0.8469, 0.1105, 0.5195], ["Hf", 0.6561, 0.1121, 0.8463], ["O", 0.6909, 0.4307, 0.3662], ["Si", 0.3252, 0.5503, 0.3347], ["Si", 0.7903, 0.187, 0.3548], ["Si", 0.3811, 0.8406, 0.8589], ["O", 0.5461, 0.8838, 0.8729], ["Si", 0.8879, 0.9787, 0.3841], ["Hf", 0.1213, 0.2662, 0.4075], ["O", 0.7805, 0.6991, 0.6627], ["O", 0.5784, 0.1596, 0.5189], ["O", 0.3301, 0.2398, 0.5534], ["O", 0.3392, 0.6261, 0.5446], ["Si", 0.4913, 0.9931, 0.3298], ["Si", 0.3781, 0.0628, 0.9107], ["O", 0.0274, 0.3132, 0.4575], ["O", 0.0794, 0.2159, 0.8158], ["O", 0.647, 0.4576, 0.4868], ["O", 0.5426, 0.1363, 0.8971], ["Si", 0.3441, 0.3316, 0.2632], ["O", 0.1697, 0.8472, 0.3029], ["Si", 0.8014, 0.5907, 0.4785], ["O", 0.8874, 0.6264, 0.5299], ["O", 0.2366, 0.442, 0.3785], ["O", 0.8577, 0.4964, 0.6506], ["Hf", 0.9789, 0.3677, 0.6796], ["O", 0.2531, 0.8257, 0.7337], ["O", 0.4253, 0.9477, 0.8141], ["Si", 0.1591, 0.5458, 0.8201], ["O", 0.1896, 0.708, 0.4356], ["Si", 0.9024, 0.6629, 0.6648], ["O", 0.8756, 0.5364, 0.4412], ["O", 0.997, 0.7209, 0.6149], ["O", 0.8147, 0.2456, 0.6302], ["O", 0.5935, 0.9889, 0.4518], ["O", 0.3249, 0.3555, 0.2069], ["O", 0.9447, 0.934, 0.3389], ["O", 0.0815, 0.6131, 0.7893], ["O", 0.2316, 0.1716, 0.2797], ["Hf", 0.4513, 0.9617, 0.7397], ["Si", 0.6805, 0.2269, 0.757], ["Hf", 0.6298, 0.3246, 0.3073], ["O", 0.393, 0.8755, 0.3694], ["O", 0.1143, 0.562, 0.6998], ["O", 0.3371, 0.7856, 0.6134], ["Hf", 0.1505, 0.0074, 0.324], ["O", 0.4781, 0.6704, 0.3538], ["Hf", 0.5252, 0.8167, 0.4034], ["O", 0.7742, 0.2556, 0.3062], ["O", 0.517, 0.9179, 0.6822], ["O", 0.4304, 0.6743, 0.4532], ["O", 0.7161, 0.3555, 0.5798], ["Hf", 0.7286, 0.1649, 0.5666], ["O", 0.5041, 0.3614, 0.2689], ["H", 0.806, 0.5858, 0.2609], ["H", 0.3889, 0.857, 0.2678], ["H", 0.2442, 0.3637, 0.1989], ["H", 0.892, 0.5428, 0.2953], ["H", 0.5107, 0.6129, 0.9197], ["H", 0.5263, 0.601, 0.8656], ["H", 0.1534, 0.1929, 0.9039], ["H", 0.5651, 0.8075, 0.8834]]}, "definitions": "The barrier for holes is the channel's valence edge less the insulator's, and that for electrons is the insulator's conduction edge less the channel's. By our own rule, the glass's valence edge passes over one filled level for every 20 anions, which in oxides usually puts it 0.2 to 0.7 eV under the highest, and with nitrogen can put it further. Its conduction edge passes over up to as many empty levels that are spread over fewer than ten atoms.", "run_times": ["r²SCAN and HSE06 on the channel in our DFT code, 2 runs (3 to 12 atoms): 22 to 28 s each on 16 vCPUs (AMD EPYC, Intel Xeon).", "melt, quench and vibrations of the glass with PET-MAD, 6 runs (105 atoms): 2,410 to 2,754 s each on 4 vCPUs (AMD EPYC).", "r²SCAN relaxation of the glass in our DFT code, 6 runs (105 atoms): 123 to 707 s each on 16 vCPUs (AMD EPYC, Intel Xeon).", "levels of the glass in our DFT code, once with HSE06 and twice with dielectric-dependent PBE0, 6 runs (105 atoms): 325 to 522 s each on 16 vCPUs (AMD EPYC).", "melt and quench of the film with PET-MAD, 16 runs (132 atoms): 745 to 2,670 s each on 4 vCPUs (AMD EPYC, Intel Xeon).", "relaxation of the sheet on the film with PET-MAD and D3, 16 runs (168 atoms): 366 to 956 s each on 4 vCPUs (AMD EPYC, Intel Xeon).", "r²SCAN+rVV10 relaxation of the stack in our DFT code, 16 runs (168 atoms): 78 to 329 s each on 16 vCPUs (AMD EPYC, Intel Xeon)."]}